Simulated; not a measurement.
{"formula": "SiC", "crystal": "3C-SiC", "space_group": "F-43m", "property": "how much a point defect lowers the lattice thermal conductivity", "of": {"defect": "Co on C's site", "site": "4c (0.25, 0.25, 0.25)", "charge": 1, "unpaired_electrons": 0, "guest's_distance_from_that_site_in_r²SCAN_Å": 1.25, "masses_amu": {"Co": 58.9, "C": 12.0}, "1e20_per_cm3_as_percent_of_the_atoms": 0.1}, "series": ["Defects on C's site in 3C-SiC, at a charge of +1, as scatterers of heat", "Co on C's site in 3C-SiC, at each charge, as a scatterer of heat", "Co on C's site in different crystals, at a charge of +1, as a scatterer of heat"], "method": {"programs": "VASP 6.6.1 for the forces, phono3py 4.13 for three-phonon scattering and the Boltzmann equation, FourPhonon 1.3 for four-phonon scattering, and our own scripts for the sum over the three lowest branches, isotope scattering (by Tamura's formula), relaxations, force constants and T-matrix", "steps": ["The defect's spin and starting structure were taken from a separate search of ours in VASP, among several structures.", "It was relaxed in r²SCAN in supercells of 64 and 216 sites, and from r²SCAN's structure in HSE06 and in PBEsol in 64, each at that method's own lattice constants, in a uniform background charge. Since one k-point can distort a defect in the small supercell, r²SCAN relaxed it there with 4 symmetric ones, and the force that one alone then leaves was taken out of the other two methods' relaxations. Its distances and stretching constants are given for the large supercell in r²SCAN, and for the small one in the other two.", "In each of those, force constants were calculated for the guest and its first neighbours, and for any far-moved or spin-bearing atoms and their neighbours, by moves of ±0.02 Å, with symmetry used for equivalent atoms. In r²SCAN's small supercell that was done for the nearest 20 atoms, out to about the second neighbours, and every method takes the outer ones' part from there. HSE06 and PBEsol take the change from the small supercell to the large one from r²SCAN. Further out, to about 8 Å, the change in the force constants comes from the defect's strain and the pure crystal's third-order constants.", "Each phonon's rate of scattering is the T-matrix's, which holds to all orders for one defect in an endless crystal (after Mingo and others, 2010). It's averaged over the defect's orientations, multiplied by the concentration, and added to the phonon's other rates. A rate that is given for a frequency is a weighted mean over the phonons within about 12% of it, each scaled to it as the fourth power (or within about 20% and as the square, for the pure crystal's). So near a sharp resonance it can be far from the rate at that very frequency. Mass and bonds interfere, so their separate parts don't add up to the whole. A resonance here is a frequency at which one scattering channel's phase shift rises through an odd multiple of π/2, where that channel scatters as strongly as it can. It may be sharp or very broad, and is counted only if the shift goes on by at least 0.1π before it falls back. The shifts are found with the crystal's spectrum smoothed over about 0.2% of its highest frequency, so a resonance that needs a sharper feature of that spectrum, such as a flat band's edge, isn't counted. In 200 tests on coarser grids of frequencies and wavevectors, 96% gave the same result within 3%. In the others the lowest resonance moved by up to 60%, or was found on only one grid.", "The pure crystal was relaxed in each method, at 0 K and with no thermal expansion. HSE06's was relaxed in r²SCAN with the hybrid's change in the forces and stress added, as found in a supercell of 64 atoms.", "Its harmonic force constants come from moving each atom by ±0.02 Å, in r²SCAN in a supercell of 216 atoms. HSE06's and PBEsol's are those, plus the method's own difference from r²SCAN in 64 atoms. Each supercell has one k-point, away from Γ, and a cutoff of 420 eV. The dipoles' long-range part has VASP's Born charges in PBEsol, and the electronic permittivity in r²SCAN from our DFT code. It's multiplied by 1.02 in HSE06 and 0.92 in PBEsol, as fitted to their distant force constants.", "Its third- and fourth-order constants were fitted to the forces in small, randomly shaken supercells, in r²SCAN and in PBEsol. HSE06 has no fit of its own. It takes r²SCAN's, with the third order multiplied by 1.02, the ratio of the two methods' cubic forces in one shaken supercell.", "The conductivity is the lattice's alone, with three-phonon, four-phonon and natural isotope scattering, and is a mean over directions unless one is named. Relaxation times were summed over a mesh of 29,791 wavevectors, except in the three lowest branches, which our own script summed over 6,000 distinct ones that crowd towards Γ. There the three- and four-phonon rates are interpolated, with the three-phonon ones near Γ calculated on meshes two and four times as fine. For longer waves than were calculated, both are taken to fall as the square of the frequency. What the full solution of the Boltzmann equation adds to the relaxation times' result was taken from a mesh of 9,261 wavevectors, and the tunnelling between branches was added."], "known_error": "This method missed our pass mark against measurements at 300 K. For 11 impurities that give few free carriers, r²SCAN's added thermal resistivity is typically off by a factor of 1.6, either way, where the mark was 1.5. The worst three are off by 2.5 to 3, and the conductivity itself typically by 22%. Of 21 pairs of their samples that differ clearly, 15 are in the right order. A twelfth impurity gave no result. It's much worse for dopants that give free carriers. For five in Si, 3C-SiC and GaN, the measured added resistivity is typically four times r²SCAN's, and can be far more, probably because the carriers' own scattering is left out. So these values aren't those of a crystal with that many free carriers. The change in the force constants is cut off beyond the nearest atoms, in every method alike. Against r²SCAN's own forces for a frozen sound wave, on ten dopants, that put the bonds' part of the scattering off by about 10% in the middle of the acoustic band, and by a typical factor of 1.5 (2.7 at worst) at the lowest frequencies tested, either way. Against published calculations of 12 defects, r²SCAN's added resistivity is within 40% for nine. For three shallow dopants it's about two to four times smaller than theirs, which we haven't explained."}, "results": {"r²SCAN": {"mean_conductivity_at_300_K_without_free_carriers_W_per_m_K": {"pure": 477, "1e17 per cm³": 475, "1e18 per cm³": 455, "1e19 per cm³": 345, "1e20 per cm³": 144, "1e21 per cm³": 39.1}, "defects_per_cm3_that_lower_it_by": {"a tenth": 2.4e+18, "half": 3.3e+19}, "with_1e20_defects_per_cm3": {"fall_at_300_K_percent": 70, "added_thermal_resistivity_at_300_K_m_K_per_kW": 4.8, "conductivity_at_300_K_with_part_of_the_scattering_W_per_m_K": {"the change of mass alone": 243, "the change of the bonds alone": 178}, "other_conductivities_W_per_m_K": {"at 200 K": {"pure": 921, "with_defects": 184}, "at 400 K": {"pure": 317, "with_defects": 122}, "at 600 K": {"pure": 190, "with_defects": 94.4}, "with boundaries that limit free paths to 20 nm, at 300 K": {"pure": 37.9, "with_defects": 26.8}, "with boundaries that limit free paths to 100 nm, at 300 K": {"pure": 115, "with_defects": 52.3}, "with boundaries that limit free paths to 1000 nm, at 300 K": {"pure": 282, "with_defects": 79.2}}, "below_which_half_of_the_heat_is_carried_by_relaxation_times_at_300_K": {"frequency_THz": {"pure": 5.7}, "free_path_nm": {"pure": 470}}, "mean_scattering_rates_of_phonons_at_300_K_per_ns": {"2 THz": {"by_the_defects": 2.2, "by_their_mass_alone": 0.2, "by_their_bonds_alone": 1.1, "in_the_pure_crystal": 1.9}, "3 THz": {"by_the_defects": 350, "by_their_mass_alone": 1.3, "by_their_bonds_alone": 14, "in_the_pure_crystal": 9.2}, "4 THz": {"by_the_defects": 27, "by_their_mass_alone": 5.5, "by_their_bonds_alone": 260, "in_the_pure_crystal": 8.1}, "6 THz": {"by_the_defects": 250, "by_their_mass_alone": 77, "by_their_bonds_alone": 42, "in_the_pure_crystal": 25}, "8 THz": {"by_the_defects": 160, "by_their_mass_alone": 130, "by_their_bonds_alone": 140, "in_the_pure_crystal": 28}, "12 THz": {"by_the_defects": 140, "by_their_mass_alone": 49, "by_their_bonds_alone": 130, "in_the_pure_crystal": 100}}}, "lowest_resonance": {"frequency_THz": 3.0}, "the_guest's_neighbours": [{"to": "3 Si", "distance_Å": 2.08, "stretching_constant_eV_per_Å2": 13.0}, {"to": "3 C", "distance_Å": 2.19, "stretching_constant_eV_per_Å2": 3.3}, {"to": "1 Si", "distance_Å": 3.1, "stretching_constant_eV_per_Å2": -3.4}], "C's_neighbours_in_the_pure_crystal": [{"to": "4 Si", "distance_Å": 1.89, "stretching_constant_eV_per_Å2": 10.0}], "principal_stiffnesses_against_moving_that_atom_alone_eV_per_Å2": {"Co": [10.9, 23.0, 23.0], "C in the pure crystal": [25.4, 25.4, 25.4]}}, "HSE06": {"mean_conductivity_at_300_K_without_free_carriers_W_per_m_K": {"pure": 517, "1e17 per cm³": 514, "1e18 per cm³": 491, "1e19 per cm³": 364, "1e20 per cm³": 142, "1e21 per cm³": 36.3}, "defects_per_cm3_that_lower_it_by": {"a tenth": 2.2e+18, "half": 2.9e+19}, "with_1e20_defects_per_cm3": {"fall_at_300_K_percent": 73, "added_thermal_resistivity_at_300_K_m_K_per_kW": 5.1, "conductivity_at_300_K_with_part_of_the_scattering_W_per_m_K": {"the change of mass alone": 255, "the change of the bonds alone": 175}, "other_conductivities_W_per_m_K": {"at 200 K": {"pure": 986, "with_defects": 175}, "at 400 K": {"pure": 344, "with_defects": 122}, "at 600 K": {"pure": 207, "with_defects": 96.3}, "with boundaries that limit free paths to 20 nm, at 300 K": {"pure": 39.1, "with_defects": 27.5}, "with boundaries that limit free paths to 100 nm, at 300 K": {"pure": 121, "with_defects": 54.0}, "with boundaries that limit free paths to 1000 nm, at 300 K": {"pure": 305, "with_defects": 82.1}}, "below_which_half_of_the_heat_is_carried_by_relaxation_times_at_300_K": {"frequency_THz": {"pure": 5.8}, "free_path_nm": {"pure": 510}}, "mean_scattering_rates_of_phonons_at_300_K_per_ns": {"2 THz": {"by_the_defects": 3.7, "by_their_mass_alone": 0.2, "by_their_bonds_alone": 1.7, "in_the_pure_crystal": 1.9}, "3 THz": {"by_the_defects": 320, "by_their_mass_alone": 1.3, "by_their_bonds_alone": 31, "in_the_pure_crystal": 8.5}, "4 THz": {"by_the_defects": 23, "by_their_mass_alone": 5.5, "by_their_bonds_alone": 260, "in_the_pure_crystal": 7.4}, "6 THz": {"by_the_defects": 230, "by_their_mass_alone": 77, "by_their_bonds_alone": 41, "in_the_pure_crystal": 22}, "8 THz": {"by_the_defects": 170, "by_their_mass_alone": 120, "by_their_bonds_alone": 140, "in_the_pure_crystal": 28}, "12 THz": {"by_the_defects": 140, "by_their_mass_alone": 48, "by_their_bonds_alone": 130, "in_the_pure_crystal": 91}}}, "lowest_resonance": {"frequency_THz": 2.8}, "the_guest's_neighbours": [{"to": "3 Si", "distance_Å": 2.08, "stretching_constant_eV_per_Å2": 12.7}, {"to": "3 C", "distance_Å": 2.15, "stretching_constant_eV_per_Å2": 4.3}, {"to": "1 Si", "distance_Å": 3.22, "stretching_constant_eV_per_Å2": -3.5}], "C's_neighbours_in_the_pure_crystal": [{"to": "4 Si", "distance_Å": 1.88, "stretching_constant_eV_per_Å2": 10.5}], "principal_stiffnesses_against_moving_that_atom_alone_eV_per_Å2": {"Co": [11.3, 23.0, 23.0], "C in the pure crystal": [26.1, 26.1, 26.1]}}, "PBEsol": {"mean_conductivity_at_300_K_without_free_carriers_W_per_m_K": {"pure": 463, "1e17 per cm³": 459, "1e18 per cm³": 434, "1e19 per cm³": 318, "1e20 per cm³": 117, "1e21 per cm³": 26.3}, "defects_per_cm3_that_lower_it_by": {"a tenth": 1.8e+18, "half": 2.6e+19}, "with_1e20_defects_per_cm3": {"fall_at_300_K_percent": 75, "added_thermal_resistivity_at_300_K_m_K_per_kW": 6.4, "conductivity_at_300_K_with_part_of_the_scattering_W_per_m_K": {"the change of mass alone": 232, "the change of the bonds alone": 140}, "other_conductivities_W_per_m_K": {"at 200 K": {"pure": 892, "with_defects": 139}, "at 400 K": {"pure": 306, "with_defects": 101}, "at 600 K": {"pure": 182, "with_defects": 80.3}, "with boundaries that limit free paths to 20 nm, at 300 K": {"pure": 37.5, "with_defects": 26.3}, "with boundaries that limit free paths to 100 nm, at 300 K": {"pure": 113, "with_defects": 51.1}, "with boundaries that limit free paths to 1000 nm, at 300 K": {"pure": 279, "with_defects": 78.2}}, "below_which_half_of_the_heat_is_carried_by_relaxation_times_at_300_K": {"frequency_THz": {"pure": 5.5}, "free_path_nm": {"pure": 510}}, "mean_scattering_rates_of_phonons_at_300_K_per_ns": {"2 THz": {"by_the_defects": 360, "by_their_mass_alone": 0.24, "by_their_bonds_alone": 8.3, "in_the_pure_crystal": 2.6}, "3 THz": {"by_the_defects": 14, "by_their_mass_alone": 1.5, "by_their_bonds_alone": 450, "in_the_pure_crystal": 8.7}, "4 THz": {"by_the_defects": 19, "by_their_mass_alone": 6.9, "by_their_bonds_alone": 45, "in_the_pure_crystal": 7.2}, "6 THz": {"by_the_defects": 220, "by_their_mass_alone": 100, "by_their_bonds_alone": 54, "in_the_pure_crystal": 25}, "8 THz": {"by_the_defects": 170, "by_their_mass_alone": 95, "by_their_bonds_alone": 140, "in_the_pure_crystal": 32}, "12 THz": {"by_the_defects": 160, "by_their_mass_alone": 52, "by_their_bonds_alone": 140, "in_the_pure_crystal": 100}}}, "lowest_resonance": {"frequency_THz": 2.1}, "the_guest's_neighbours": [{"to": "3 C", "distance_Å": 2.11, "stretching_constant_eV_per_Å2": 5.1}, {"to": "3 Si", "distance_Å": 2.11, "stretching_constant_eV_per_Å2": 10.6}, {"to": "3 Si", "distance_Å": 2.5, "stretching_constant_eV_per_Å2": 1.6}, {"to": "1 Si", "distance_Å": 3.41, "stretching_constant_eV_per_Å2": -2.7}], "C's_neighbours_in_the_pure_crystal": [{"to": "4 Si", "distance_Å": 1.89, "stretching_constant_eV_per_Å2": 10.1}], "principal_stiffnesses_against_moving_that_atom_alone_eV_per_Å2": {"Co": [7.8, 21.8, 21.8], "C in the pure crystal": [24.3, 24.3, 24.3]}}}, "agreement": "At 300 K, 1e20 of these defects per cm³ lower the mean conductivity by 70% in r²SCAN, 73% in HSE06 and 75% in PBEsol. So the methods roughly agree on the added resistivity, whose largest value is 1.33 times the smallest. Beside that of the C that it replaces, the guest's mean stiffness is 25% lower in r²SCAN, 27% lower in HSE06 and 29% lower in PBEsol. In every method the change of the bonds alone scatters more than that of mass. The lowest resonance is at 3.0 THz in r²SCAN, 2.8 THz in HSE06 and 2.1 THz in PBEsol.", "structure": {"host": {"cell_in_Å": {"r²SCAN": {"a": 4.354}, "HSE06": {"a": 4.344}, "PBEsol": {"a": 4.358}}, "sites_in_r²SCAN": [["Si", "4a", 0.0, 0.0, 0.0], ["C", "4c", 0.25, 0.25, 0.25]], "starting_structure": "a measured one from the Crystallography Open Database"}, "the_guest's_place_in_r²SCAN_as_fractions_of_the_cell": [0.416, 0.416, 0.416], "nearby_atoms_in_r²SCAN_in_Å_from_the_guest_with_x_along_a_and_y_in_the_plane_of_a_and_b": [["Co", 0.0, 0.0, 0.0], ["Si", 0.43, 0.43, -1.99], ["Si", 0.43, -1.99, 0.44], ["Si", -1.99, 0.43, 0.44], ["C", 1.46, 1.46, -0.72], ["C", 1.46, -0.72, 1.46], ["C", -0.72, 1.46, 1.46], ["Si", 2.58, 0.36, 0.36], ["Si", 0.36, 0.36, 2.58], ["Si", 0.36, 2.58, 0.36], ["Si", -1.79, -1.79, -1.79]]}, "notes": {"on all the methods": ["These values are for this defect alone, spread at random, with no clusters or precipitates. The higher concentrations may be far more than the crystal can dissolve.", "A charged defect comes with free carriers or with other defects that balance its charge, and their own scattering is left out, as is any heat that carriers conduct. For a shallow dopant, the free carriers can scatter more than the dopant does.", "The charge's pull on the ions is included only within the supercell. In 16 tests in r²SCAN, carrying it on to 11 Å by Coulomb's law typically raised the added resistivity by about 10% (from −4 to +21%), so it's probably a little low here, unless other charges screen that pull. The rates at the lowest frequencies typically rose by half, and at most nearly threefold, while some others fell. In 56 more tests it moved the lowest resonance by over 10% in about a tenth, and at most by a factor of two.", "In r²SCAN the guest has moved 1.2 Å off the site of the C that it replaces, so it isn't a plain substitution, and is more like an interstitial beside a vacancy.", "Spin–orbit coupling is left out.", "In r²SCAN, the added resistivity at 1e20 per cm³ changes by 7.8% without the finest mesh of wavevectors, by relaxation times, and by 1.2% if the second neighbours' own force constants come from the strain alone.", "In the small supercell, one k-point leaves a force of up to 0.12 eV/Å in r²SCAN on the structure that was relaxed with several. So the defect feels its periodic images strongly there, and the other methods' differences from r²SCAN are less sure.", "The pure crystal's own force constants and scattering rates were calculated once beforehand, in 93 core-hours, which the runs below leave out.", "VASP prints its BRMIX warning once in a charged cell's first, rough run, since that starts from neutral atoms' density. That one is harmless."], "on HSE06": ["One distortion of the atoms around the defect is nearly unstable, with 4.8% of its stiffness in the pure crystal. Small errors in the force constants then matter much, so these values are rough."], "on PBEsol": ["One distortion of the atoms around the defect is nearly unstable, with 3% of its stiffness in the pure crystal. Small errors in the force constants then matter much, so these values are rough."]}, "run_times": ["r²SCAN relaxation in VASP, 2 runs (64 to 216 atoms): 301 to 1,180 s each on 32 vCPUs (AMD EPYC).", "r²SCAN relaxation in VASP (64 atoms): 49 s on 16 vCPUs (Intel Xeon).", "r²SCAN force constants in VASP (64 atoms): 1,093 s on 16 vCPUs (AMD EPYC).", "the change in the force constants, and the supercell's stability, 4 runs: 1 to 2 s each on 4 vCPUs (AMD EPYC, Intel Xeon).", "r²SCAN force constants in VASP, 4 runs (216 atoms): 842 to 1,619 s each on 32 vCPUs (AMD EPYC, Intel Xeon).", "the change in the force constants, matched between the supercells, 3 runs: 1 s each on 4 vCPUs (Intel Xeon).", "the T-matrix, and the Boltzmann equation in phono3py, 3 runs: 302 to 393 s each on 16 vCPUs (AMD EPYC, Intel Xeon).", "the scattering's phase shifts, for any resonances, 3 runs: 71 to 106 s each on 16 vCPUs (AMD EPYC, Intel Xeon).", "HSE06 relaxation in VASP (64 atoms): 991 s on 16 vCPUs (AMD EPYC).", "HSE06 force constants in VASP (64 atoms): 2,792 s on 16 vCPUs (AMD EPYC).", "PBEsol relaxation in VASP (64 atoms): 157 s on 16 vCPUs (AMD EPYC).", "PBEsol force constants in VASP (64 atoms): 253 s on 16 vCPUs (Intel Xeon)."]}